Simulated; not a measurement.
{"material": "amorphous As₂₃Ge₅Se₇₂", "nominal_atomic_percent": {"As": 23.0, "Ge": 5.0, "Se": 72.0}, "how_its_cells_were_made": "A learned potential (a NEP) cooled 6 melts of about 100 atoms (starting temperature 1200 K) at 0.7 K/ps, under 0.3 GPa, and another, PET-MAD, annealed them. VASP, in r²SCAN+rVV10 without spin, then relaxed each glass's atoms and volume at 0 K. The melts were cooled under a load, which was chosen to bring six trial glasses near their measured densities. So fast a quench leaves more disorder than a real glass has, and the composition may really crystallise or unmix.", "cell": "Number 3 of 6. One cell's values scatter about the glass's.", "atoms_in_the_cell": {"As": 22, "Ge": 5, "Se": 70}, "structure": {"method": "A learned potential's quench, last relaxed in r²SCAN+rVV10 by our DFT code.", "cubic_cell_side_angstrom": 14.218, "positions_angstrom": {"As": [[3.37, 12.35, 1.3], [0.82, 6.69, 13.21], [7.7, 1.41, 7.04], [1.94, 10.59, 7.43], [12.87, 9.29, 2.06], [7.33, 4.45, 13.62], [1.81, 1.53, 1.22], [0.3, 10.91, 4.52], [12.24, 1.65, 12.03], [12.93, 2.34, 1.97], [2.13, 3.78, 11.92], [7.17, 10.52, 10.46], [8.36, 9.64, 3.94], [5.59, 4.44, 6.33], [12.15, 13.58, 9.24], [9.63, 12.32, 11.79], [7.37, 11.27, 7.11], [12.78, 2.41, 7.79], [1.94, 9.9, 13.24], [10.7, 6.96, 10.31], [2.22, 2.97, 8.12], [3.51, 9.09, 10.27]], "Ge": [[4.27, 0.96, 11.27], [11.01, 4.85, 13.33], [10.86, 7.26, 3.38], [2.85, 5.06, 4.27], [8.1, 13.47, 4.44]], "Se": [[4.27, 11.41, 9.77], [4.12, 3.14, 4.82], [13.0, 13.75, 13.0], [13.9, 11.08, 6.85], [11.63, 5.72, 6.89], [11.7, 3.59, 5.97], [1.4, 5.26, 7.67], [0.76, 5.11, 5.43], [6.2, 0.11, 5.61], [3.93, 11.78, 3.59], [4.94, 9.06, 2.11], [3.52, 3.26, 1.14], [12.22, 10.18, 10.33], [0.77, 2.17, 3.28], [2.64, 13.81, 12.45], [9.34, 7.71, 5.12], [6.14, 6.23, 4.82], [0.07, 2.74, 0.01], [11.68, 0.24, 4.06], [12.3, 11.04, 3.62], [13.2, 7.56, 3.75], [9.24, 13.68, 13.82], [4.62, 0.44, 8.94], [7.78, 3.54, 5.89], [8.54, 10.18, 12.38], [2.35, 12.46, 8.91], [12.34, 14.2, 1.81], [2.59, 7.87, 0.15], [11.51, 0.44, 7.21], [7.27, 12.34, 2.47], [7.77, 12.87, 10.27], [9.82, 5.7, 8.45], [12.29, 5.42, 11.4], [14.02, 8.8, 12.69], [12.38, 8.2, 9.1], [9.36, 12.07, 5.94], [1.37, 9.14, 9.27], [10.55, 8.75, 1.55], [6.44, 9.86, 5.39], [2.83, 13.62, 4.6], [5.47, 5.97, 13.9], [0.61, 13.2, 3.87], [0.67, 1.6, 6.91], [9.31, 12.08, 1.3], [6.15, 7.69, 12.43], [10.55, 0.7, 10.53], [1.05, 2.53, 10.19], [4.86, 8.42, 8.39], [3.95, 7.06, 4.97], [10.65, 5.04, 2.61], [5.23, 0.75, 0.52], [2.02, 6.07, 11.15], [10.53, 2.5, 13.52], [1.21, 11.23, 0.92], [4.45, 3.33, 11.44], [0.52, 13.32, 11.47], [10.84, 11.58, 8.93], [5.33, 6.24, 9.08], [7.13, 8.35, 2.21], [2.37, 5.15, 1.94], [12.34, 5.44, 1.02], [8.39, 9.59, 8.51], [9.06, 6.16, 13.55], [6.06, 0.04, 12.59], [6.15, 2.27, 8.69], [6.95, 3.95, 1.73], [9.49, 1.14, 3.96], [4.86, 10.71, 0.32], [7.16, 1.62, 1.58], [7.1, 6.6, 10.6]]}}, "density": {"method": "The volume that VASP's r²SCAN+rVV10 gave after the learned potential's quench.", "known_error": "It was about 4% under the measured density in 32 chalcogenide glasses and films.", "g_per_cm3": 4.36}, "thermal_conductivity": {"method": "Calculated by the harmonic theory of Allen and Feldman, in r²SCAN+rVV10 without spin, by our plane-wave PAW DFT code. That relaxed the cell's atoms again at its volume, to 0.003 eV/Å, and found its force constants by perturbation theory, at 300 eV and Γ. They were interpolated to 4×4×4 wavevectors, with the long-ranged forces of the Born charges. A mode's diffusivity sums its couplings to the others by the heat flux, and we gave that sum's delta function a Gaussian's standard deviation of 0.38 meV, which is four spacings of the lower half of the modes. The modes have Bose–Einstein statistics, and the structure is frozen at every temperature. Anharmonicity, the long free paths of sound waves, any electrons' heat and a film's interfaces are left out.", "known_error": "It usually reads low, and it failed its check on changes. For about 35 chalcogenide glasses and films at room temperature, it gave a median of about 0.75 of the measured value, and 0.6 to 1.15 for eight in ten. Most bulk selenides read about 0.7, as did Ge₂Sb₂Te₅, the best-measured film, while one laboratory's films and two Te-rich glasses mostly read high. It followed the changes among bulk Ge–Ga–Se glasses, but among like tellurides it did worse than assuming none. Other temperatures are unchecked, and many such glasses soften or crystallise below 600 K.", "at_300_k_w_per_m_k": 0.15, "along_x_y_and_z_at_300_k_w_per_m_k": [0.143, 0.154, 0.153], "by_temperature_w_per_m_k": {"100 K": 0.136, "150 K": 0.144, "200 K": 0.147, "250 K": 0.149, "300 K": 0.15, "400 K": 0.151, "500 K": 0.152, "600 K": 0.152}}, "dielectric_response": {"method": "Perturbation theory in r²SCAN+rVV10 by our DFT code, on one shifted k-point, with the ions' part from the harmonic modes at Γ. One soft mode can dominate that part in a cell.", "known_error": "These weren't checked against measurements, and defect levels in a quenched cell's gap can inflate them. In 99 chalcogenide cells the electronic constant was a median 6% above that of a method in VASP, and the static one 9%. In this cell, the program warned that the k-points may be too few for this response.", "electronic_dielectric_constant": 7.61, "static_dielectric_constant": 9.89, "mean_born_charges_e": {"As": 1.66, "Ge": 2.66, "Se": -0.71}}, "run_times": ["r²SCAN+rVV10 relaxation, perturbation theory with a field and Allen–Feldman sums in our DFT code (97 atoms): 885 s on 16 vCPUs (AMD EPYC)."]}